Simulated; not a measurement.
{"formula": "SrBr2·6H2O", "space_group": "P321", "property": "dielectric response", "method": {"name": "r²SCAN perturbation theory for the field, and r²SCAN+rVV10 finite displacements for the vibrations, at 0 K", "program": "dft"}, "notes": ["Harmonic stretches of bonds to H lie several per cent above the real ones.", "Any group that turns in the real crystal, and would add to the static permittivity, is held here in one orientation.", "The indices and the reflectance, at normal incidence, hold well below the gap and above the vibrations, and the polarisability is by Clausius and Mossotti's relation. A single permittivity is a mean over directions, and the single index and the reflectance follow from the mean electronic permittivity. The principal indices are listed lowest first, and the birefringence is their spread.", "Tensors have x along a and y in the plane of a and b, and a Born tensor is that of the atom at its site's listed position, with a row for each direction of the field. An element's sites are numbered in the structure's order.", "The listed frequencies are harmonic, at Γ and transverse, with each degenerate set given once. Stability away from Γ wasn't calculated.", "The static permittivity is for a cell that keeps its shape, so it leaves out any part from a piezoelectric strain.", "The remaining notes are on the crystal's structure and ground state.", "The gap in r²SCAN+rVV10 is typically 20 to 30% too narrow, by our tests."], "structure": {"cell": {"a": 8.149, "c": 4.067}, "sites": [["Sr", "1a", 0, 0, 0], ["O", "3e", 0.3135, 0, 0], ["O", "3f", 0.786, 0, 0.5], ["H", "6g", 0.0954, 0.4331, 0.9044], ["H", "6g", 0.1088, 0.767, 0.4789], ["Br", "2d", "1/3", "2/3", 0.5593]], "relaxed_in": "r²SCAN+rVV10", "starting_structure": "a measured one from the Crystallography Open Database"}, "values": {"static_permittivity": 6.37, "electronic_permittivity": 2.5, "ionic_permittivity": 3.86, "refractive_index": 1.58, "principal_refractive_indices": [1.551, 1.598, 1.598], "birefringence": 0.047, "reflectance_below_the_gap": 0.051, "electronic_polarisability_Å3_per_formula_unit": 18.6, "static_permittivity_tensor": [[5.16, 0, 0], [0, 5.16, 0], [0, 0, 8.78]], "electronic_permittivity_tensor": [[2.55, 0, 0], [0, 2.55, 0], [0, 0, 2.41]], "born_charges_e": [{"site": "Sr", "mean": 2.49, "tensor": [[2.54, 0, 0], [0, 2.54, 0], [0, 0, 2.4]]}, {"site": "O1", "mean": -1.12, "tensor": [[-0.96, 0, 0], [0, -1.32, -0.21], [0, -0.22, -1.1]]}, {"site": "O2", "mean": -1.14, "tensor": [[-1.16, 0, 0], [0, -1.32, 0], [0, 0.1, -0.94]]}, {"site": "H1", "mean": 0.54, "tensor": [[0.4, 0.33, -0.14], [0.32, 0.62, -0.26], [-0.12, -0.26, 0.6]]}, {"site": "H2", "mean": 0.56, "tensor": [[1.04, -0.09, 0.05], [-0.12, 0.31, -0.04], [0.12, -0.06, 0.33]]}, {"site": "Br", "mean": -1.15, "tensor": [[-1.25, 0.03, 0], [-0.03, -1.25, 0], [0, 0, -0.94]]}], "infrared_active_frequencies_cm-1": [57, 75, 96, 108, 114, 162, 172, 184, 198, 212, 226, 236, 284, 388, 400, 414, 426, 508, 520, 525, 648, 675, 682, 1615, 1643, 3497, 3524, 3542, 3543, 3589, 3653], "permittivity_that_each_adds": [0.89, 0.22, 0.99, 0.38, 0.0, 0.0, 0.03, 0.11, 0.01, 0.0, 0.1, 0.02, 0.03, 0.09, 0.0, 0.0, 0.67, 0.01, 0.03, 0.12, 0.04, 0.01, 0.03, 0.01, 0.0, 0.01, 0.03, 0.0, 0.0, 0.02, 0.01], "other_optical_frequencies_cm-1": [61, 247, 270, 420, 648, 1613, 1641, 3507, 3572], "highest_polar_longitudinal_frequency_cm-1": 3666}, "measured": ["Measured: refractive index 1.54 (at 589 nm, along c, grain immersion in white light).", "Measured: refractive index 1.576 (at 589 nm, in the basal plane, grain immersion in white light).", "Measured: refractive index 1.557 (single crystal, at 589 nm, in the basal plane)."], "ground_state": {"method": "r²SCAN+rVV10", "program": "dft", "energy_above_hull_meV_per_atom": 0, "magnetic_order": "none"}, "notes_on_the_results": {"notes": ["Of the 3.86 that the ions add to the mean permittivity, 0.99 comes from the vibration at 96 cm⁻¹ (kinetic energy 44% Br, 41% Sr and 13% O), 0.89 from that at 57 cm⁻¹ (47% Br, 34% Sr and 17% O) and 0.67 from that at 426 cm⁻¹ (92% H). The polar vibrations' mean frequency, weighted by what each adds and taken over inverse squares, is 91 cm⁻¹.", "The lowest optical vibration's kinetic energy is 47% Br, 34% Sr and 17% O, and the highest one's 93% H."], "on_the_method": {"known_error": "In our tests against measurements, in r²SCAN, electronic permittivities of main-group and closed-shell compounds were typically 4% too high (65 crystals), and static ones under 20 were 4% off (85, mostly measured at room temperature), but no tested crystal was molecular or hydrogen-bonded."}}, "run_times": {"this_property": ["r²SCAN+rVV10 finite-difference Γ-point phonons with their ground state (21 atoms, 45 k-points): 39 s on 16 vCPUs (AMD EPYC).", "r²SCAN DFPT permittivity and Born charges with their ground state (21 atoms, 45 k-points, further k-points of its own for the field's response): 10 s on 16 vCPUs (AMD EPYC).", "Together these used 13 vCPU-minutes."]}}